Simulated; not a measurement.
{"series": "elimination from an adsorbed fragment, as the site changes (reaction: GeH₂* → Ge* + H₂(g); crystal: Si; face: (001)-2×1; cover of the other sites: none)", "what_changes": "the site", "about": "These values are gathered from the members' own records, and the series may have further members that aren't given here. A pair of members is compared in the methods that have both. The methods disagree on it if two put it in opposite orders, each by more than any stated margin, and it's otherwise too close to tell if one is within that margin. Signs are counted likewise. A percentage is null where the mean size is within the margin. Agreement between methods doesn't show that they're right.", "quantities": [{"quantity": "the reaction energy, in eV", "methods_and_checks": ["Plane-wave PAW DFT on slabs in the DFT code, with no zero-point terms. A learned potential proposed the structures, r²SCAN+rVV10 converged them, and any other method is a single point on those. This sort of step hasn't been checked against measurements. Where 17 of our saddles' energies from the gas were set against experiments, mostly for small molecules on silicon and metals, r²SCAN+rVV10 was off by 0.38 eV on average (70% of their mean size), and too low in 16. On the same structures the error was 0.30 eV (55%) in rev-vdW-DF2, 0.28 eV (51%) in RPBE. RPBE has no dispersion term, so can put a state that dispersion binds, as it does a large adsorbed molecule, far too high. The methods' agreement is therefore also counted without it."], "members": [{"member": "bridging neighbouring atoms of two dimers in one row (Si and Si)", "note": "Its own record lists a doubt.", "r²SCAN+rVV10": 0.63, "HSE06-D3(BJ)": 0.67, "rev-vdW-DF2": 0.4, "RPBE": 0.36}, {"member": "bridging the two atoms of one dimer (Si and Si)", "r²SCAN+rVV10": 1.0, "HSE06-D3(BJ)": 0.98, "rev-vdW-DF2": 0.62, "RPBE": 0.56}], "agreement": {"margin": 0.03, "all methods but RPBE": {"on_each_member's_sign": {"agree": 2, "disagree": 0}, "on_each_pair's_order": {"agree": 1, "disagree": 0}}, "all methods": {"on_each_member's_sign": {"agree": 2, "disagree": 0}, "on_each_pair's_order": {"agree": 1, "disagree": 0}}, "HSE06-D3(BJ) against r²SCAN+rVV10": {"on_each_member's_sign": {"agree": 2, "disagree": 0}, "on_each_pair's_order": {"agree": 1, "disagree": 0}, "mean_difference": 0.01, "mean_absolute_difference_as_percent_of_the_mean_size": 3.7, "mean_absolute_difference_in_changes_between_members_as_percent_of_their_mean_size": 16.2}, "rev-vdW-DF2 against r²SCAN+rVV10": {"on_each_member's_sign": {"agree": 2, "disagree": 0}, "on_each_pair's_order": {"agree": 1, "disagree": 0}, "mean_difference": -0.305, "mean_absolute_difference_as_percent_of_the_mean_size": 37.4, "mean_absolute_difference_in_changes_between_members_as_percent_of_their_mean_size": 40.5}, "RPBE against r²SCAN+rVV10": {"on_each_member's_sign": {"agree": 2, "disagree": 0}, "on_each_pair's_order": {"agree": 1, "disagree": 0}, "mean_difference": -0.355, "mean_absolute_difference_as_percent_of_the_mean_size": 43.6, "mean_absolute_difference_in_changes_between_members_as_percent_of_their_mean_size": 45.9}}}]}